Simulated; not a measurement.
{"formula": "MgHf2Ir3", "space_group": "P4/mmm", "property": "Bader charges", "method": {"name": "r²SCAN, with Bader's analysis of the density", "program": "our DFT code", "known_error": "In our tests on over 100 crystals, our DFT code's and VASP's mean charges of an element differed by 0.01 e in the median, and by about 0.3 e at most, in perchlorates, where our DFT code's match a calculation with all the electrons."}, "notes": ["Sites are numbered by element in the order of the structure's list, and are given only where an element's atoms differ by 0.05 e or more.", "A Bader charge is not an oxidation state: in a salt it's usually smaller, and in an alloy it also counts how the atoms share the space.", "Our own script averages the atoms' charges, and gives any maximum of the density on a bond between two like atoms of a non-metal or metalloid to those atoms.", "Electrons between the atoms, as in an electride, count as an atom's unless the density has a maximum there.", "The values leave out spin–orbit coupling."], "caution": "The crystal's structure or ground state is in some doubt; see the notes after the results.", "values": {"mean_charges_e": {"Mg": 1.62, "Hf": 1.81, "Ir": -1.74}, "charges_of_unlike_sites_e": {"Ir1": -1.63, "Ir2": -1.8}, "mean_basin_volumes_Å3": {"Mg": 5.2, "Hf": 11.9, "Ir": 23.6}}, "structure": {"cell": {"a": 3.133, "c": 10.169}, "sites": [["Mg", "1a", 0, 0, 0], ["Hf", "2g", 0, 0, 0.3225], ["Ir", "1d", 0.5, 0.5, 0.5], ["Ir", "2h", 0.5, 0.5, 0.1651]], "relaxed_in": "r²SCAN", "starting_structure": "a calculated one from the Alexandria database"}, "ground_state": {"method": "r²SCAN", "program": "our DFT code", "energy_above_hull_meV_per_atom": 70, "magnetic_order": "none"}, "notes_on_the_results": {"notes": ["The remaining notes are on the crystal's structure and ground state.", "Started from a learned potential's guess instead, DFT relaxes the crystal into another form, with space group P4/mmm and 16.67 Å³ per atom, which is 20 meV per atom lower, and which the energy above the hull doesn't count."]}, "run_times": {"this_property": ["Our DFT code, r²SCAN single point with Bader charges (6 atoms, 864 k-points): 18 s on 4 vCPUs (AMD EPYC)."]}}